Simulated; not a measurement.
{"formula": "Cu2HgSiS4", "space_group": "Pmn2_1", "property": "Raman spectrum", "method": {"name": "harmonic modes at Γ, from force constants, Born charges and Raman tensors by perturbation theory in r²SCAN, with Placzek's formula for a powder's areas at 532 nm and 300 K, off resonance", "program": "The DFT code, with our own scripts for the modes, their symmetries and their areas", "known_error": "In our tests on 40 insulators, half of 110 measured Raman lines were met within 1.4%, and nine in ten within 7%; the line of largest area was the one that is measured strongest in 8 of 10 crystals (whose spectra we took from memory), and no efficiency was set against a measured one."}, "notes": ["Strongest means of largest area. Widths aren't calculated, and a narrow line may stand taller.", "Only a few kinds of bond are examined in naming a mode's motion, so it may also stretch others.", "The values leave out spin–orbit coupling.", "The remaining notes are on the crystal's structure and ground state.", "r²SCAN puts Cu's and Ag's filled d levels too high, so such a compound's gap is typically 0.6 to 1.1 eV too narrow, and can close."], "caution": "Some of these results are doubtful; see the notes after them.", "values": {"lines_allowed_by_symmetry": 45, "strongest_line_cm-1": 276, "strongest_line_percent_of_area": 31, "strongest_line_efficiency_1e-9_per_cm_per_sr": 5300, "total_efficiency_1e-9_per_cm_per_sr": 17000, "lines": [{"frequency_cm-1": 33, "symmetry": "A2", "area_percent_of_strongest": null, "kinetic_energy_and_motion": "Hg 89%"}, {"frequency_cm-1": 41, "symmetry": "A1", "area_percent_of_strongest": null, "kinetic_energy_and_motion": "Hg 90%"}, {"frequency_cm-1": 42, "symmetry": "B1", "area_percent_of_strongest": null, "kinetic_energy_and_motion": "Hg 48%, Cu 36%, S 15%"}, {"frequency_cm-1": 50, "symmetry": "B2", "area_percent_of_strongest": "<1", "kinetic_energy_and_motion": "Hg 88%"}, {"frequency_cm-1": 58, "symmetry": "A2", "area_percent_of_strongest": 2, "kinetic_energy_and_motion": "Cu 78%, S 22%"}, {"frequency_cm-1": 64, "symmetry": "B2", "area_percent_of_strongest": 5, "kinetic_energy_and_motion": "Hg 54%, Cu 26%"}, {"frequency_cm-1": 64, "symmetry": "A1", "area_percent_of_strongest": 5, "kinetic_energy_and_motion": "Hg 44%, Cu 40%"}, {"frequency_cm-1": 79, "symmetry": "B1", "area_percent_of_strongest": 1, "kinetic_energy_and_motion": "Cu 88%"}, {"frequency_cm-1": 83, "symmetry": "A2", "area_percent_of_strongest": "<1", "kinetic_energy_and_motion": "Cu 87%"}, {"frequency_cm-1": 90, "symmetry": "A1", "area_percent_of_strongest": 4, "kinetic_energy_and_motion": "Cu 65%, S 15%"}, {"frequency_cm-1": 99, "symmetry": "A2", "area_percent_of_strongest": "<1", "kinetic_energy_and_motion": "Cu 91%"}, {"frequency_cm-1": 106, "symmetry": "B2", "area_percent_of_strongest": "<1", "kinetic_energy_and_motion": "Cu 76%, S 16%"}, {"frequency_cm-1": 112, "symmetry": "A1", "area_percent_of_strongest": 8, "kinetic_energy_and_motion": "Cu 86%"}, {"frequency_cm-1": 114, "symmetry": "B1", "area_percent_of_strongest": "<1", "kinetic_energy_and_motion": "Cu 90%"}, {"frequency_cm-1": 125, "symmetry": "B2", "area_percent_of_strongest": "<1", "kinetic_energy_and_motion": "Cu 92%"}, {"frequency_cm-1": 154, "symmetry": "B2", "area_percent_of_strongest": 7, "kinetic_energy_and_motion": "Cu 42%, S 42%; stretches Cu–S"}, {"frequency_cm-1": 155, "symmetry": "B1", "area_percent_of_strongest": 7, "kinetic_energy_and_motion": "S 46%, Cu 29%, Si 18%"}, {"frequency_cm-1": 174, "symmetry": "A2", "area_percent_of_strongest": "<1", "kinetic_energy_and_motion": "S 64%, Si 27%"}, {"frequency_cm-1": 176, "symmetry": "A1", "area_percent_of_strongest": 9, "kinetic_energy_and_motion": "Cu 43%, S 40%, Si 15%; stretches Cu–S"}, {"frequency_cm-1": 183, "symmetry": "A1", "area_percent_of_strongest": 14, "kinetic_energy_and_motion": "S 50%, Si 24%, Cu 24%; stretches Cu–S"}, {"frequency_cm-1": 205, "symmetry": "B2", "area_percent_of_strongest": 2, "kinetic_energy_and_motion": "S 53%, Si 26%, Cu 19%"}, {"frequency_cm-1": 225, "symmetry": "A1", "area_percent_of_strongest": 45, "kinetic_energy_and_motion": "S 92%"}, {"frequency_cm-1": 234, "symmetry": "A2", "area_percent_of_strongest": 10, "kinetic_energy_and_motion": "S 81%, Cu 18%; stretches Cu–S"}, {"frequency_cm-1": 241, "symmetry": "A2", "area_percent_of_strongest": 4, "kinetic_energy_and_motion": "S 89%; stretches Cu–S"}, {"frequency_cm-1": 244, "symmetry": "B2", "area_percent_of_strongest": "<1", "kinetic_energy_and_motion": "S 92%"}, {"frequency_cm-1": 245, "symmetry": "B1", "area_percent_of_strongest": 2, "kinetic_energy_and_motion": "S 90%; stretches Cu–S"}, {"frequency_cm-1": 271, "symmetry": "B1", "area_percent_of_strongest": 3, "kinetic_energy_and_motion": "S 91%; stretches Cu–S"}, {"frequency_cm-1": 273, "symmetry": "B2", "area_percent_of_strongest": 3, "kinetic_energy_and_motion": "S 92%"}, {"frequency_cm-1": 276, "symmetry": "A1", "area_percent_of_strongest": 100, "kinetic_energy_and_motion": "S 97%"}, {"frequency_cm-1": 277, "symmetry": "B1", "area_percent_of_strongest": 10, "kinetic_energy_and_motion": "S 90%; stretches Cu–S"}, {"frequency_cm-1": 283, "symmetry": "A2", "area_percent_of_strongest": 9, "kinetic_energy_and_motion": "S 86%; stretches Cu–S"}, {"frequency_cm-1": 286, "symmetry": "B2", "area_percent_of_strongest": 2, "kinetic_energy_and_motion": "S 88%"}, {"frequency_cm-1": 290, "symmetry": "A1", "area_percent_of_strongest": 11, "kinetic_energy_and_motion": "S 84%"}, {"frequency_cm-1": 298, "symmetry": "B1", "area_percent_of_strongest": 10, "kinetic_energy_and_motion": "S 85%; stretches Cu–S"}, {"frequency_cm-1": 300, "symmetry": "A1", "area_percent_of_strongest": 20, "kinetic_energy_and_motion": "S 90%; stretches Cu–S"}, {"frequency_cm-1": 301, "symmetry": "A2", "area_percent_of_strongest": "<1", "kinetic_energy_and_motion": "S 92%; stretches Cu–S"}, {"frequency_cm-1": 307, "symmetry": "B2", "area_percent_of_strongest": "<1", "kinetic_energy_and_motion": "S 94%; stretches Cu–S"}, {"frequency_cm-1": 375, "symmetry": "B2", "area_percent_of_strongest": "<1", "kinetic_energy_and_motion": "S 99%"}, {"frequency_cm-1": 381, "symmetry": "A1", "area_percent_of_strongest": 28, "kinetic_energy_and_motion": "S 99%"}, {"frequency_cm-1": 479, "symmetry": "A1", "area_percent_of_strongest": "<1", "kinetic_energy_and_motion": "Si 60%, S 40%; stretches Si–S"}, {"frequency_cm-1": 480, "symmetry": "B1", "area_percent_of_strongest": "<1", "kinetic_energy_and_motion": "Si 61%, S 39%; stretches Si–S"}, {"frequency_cm-1": 487, "symmetry": "A2", "area_percent_of_strongest": "<1", "kinetic_energy_and_motion": "Si 61%, S 39%; stretches Si–S"}, {"frequency_cm-1": 491, "symmetry": "B2", "area_percent_of_strongest": 1, "kinetic_energy_and_motion": "Si 63%, S 37%; stretches Si–S"}, {"frequency_cm-1": 492, "symmetry": "A1", "area_percent_of_strongest": "<1", "kinetic_energy_and_motion": "Si 61%, S 38%; stretches Si–S"}, {"frequency_cm-1": 518, "symmetry": "B2", "area_percent_of_strongest": "<1", "kinetic_energy_and_motion": "Si 61%, S 39%; stretches Si–S"}], "optical_modes_by_where_symmetry_allows_them": {"Raman": "10A2", "Raman and infrared": "13A1 + 9B1 + 13B2"}, "mean_electronic_permittivity": 8.07}, "structure": {"cell": {"a": 7.609, "b": 6.447, "c": 6.266}, "sites": [["Cu", "4b", 0.2489, 0.1734, 0], ["Hg", "2a", 0, 0.3478, 0.4948], ["Si", "2a", 0, 0.6813, 0.0055], ["S", "2a", 0, 0.3576, 0.0893], ["S", "2a", 0, 0.7116, 0.6647], ["S", "4b", 0.2228, 0.8407, 0.1362]], "relaxed_in": "r²SCAN", "starting_structure": "a calculated one from the Materials Project"}, "ground_state": {"method": "r²SCAN", "program": "dft", "energy_above_hull_meV_per_atom": 0, "magnetic_order": "none"}, "notes_on_the_results": {"notes": ["Its lines under 50 cm⁻¹ aren't counted among the strongest, in the shares or in the efficiencies. They lie close to the laser's own line, and their areas go nearly as the inverse square of an unsure frequency. As calculated, and in percent of the strongest line above 50 cm⁻¹, those areas are 5 at 33, 11 at 41 and under 1 at 42 cm⁻¹.", "In the vibration at 276 cm⁻¹, with the largest move of an atom taken as 0.1 Å, the first-order changes of length include −0.01 to +0.05 Å for Cu–S (2.29 to 2.32 Å long, and changing most at 2.30) and −0.09 to 0.00 Å for Hg–S (2.54 to 2.59 Å long, and changing most at 2.54).", "For the three strongest lines above 50 cm⁻¹, the sites with at least 15% of the kinetic energy are: S3 (50%) and S1 (46%) in the A1 line at 276 cm⁻¹; S2 (75%) in the A1 line at 225 cm⁻¹; S3 (43%), S1 (30%) and S2 (27%) in the A1 line at 381 cm⁻¹. An element's sites are numbered in the structure's order.", "With a least direct gap of only 0.74 eV in r²SCAN, the Raman strengths are rough, and in our test a gap of 1.2 eV gave ZnO the wrong strongest line. They grow fast as a gap narrows, so any error in the gap shows in them, and a laser of 2.33 eV that is near the real gap, or above it, gives other strengths, by resonance.", "Polar modes are given at their transverse frequencies, with only the Raman area that is scattered within about 15 cm⁻¹ of those. Their longitudinal and oblique waves scatter at other frequencies, up to 531 cm⁻¹, and are left out of the lines, the total and the shares.", "A separate calculation of its harmonic spectrum, by frozen waves, found no imaginary mode at its own wavevectors."]}, "run_times": {"this_property": ["r²SCAN DFPT Γ-point phonons, permittivity and Born charges with their ground state (16 atoms, 120 k-points, 504-point k-mesh for the density and further k-points of its own for the field's response): 3.1 min on 16 vCPUs (AMD EPYC).", "r²SCAN DFPT Raman tensors and χ⁽²⁾ with their ground state (16 atoms, 48 k-points, 294-point k-mesh for the density and further k-points of its own for the field's response): 18 min on 16 vCPUs (AMD EPYC).", "Together these used 5.6 vCPU-hours."]}}